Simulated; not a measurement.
{"formula": "NaIn3S5", "space_group": "Pbam", "property": "effective masses", "method": {"name": "r²SCAN without spin–orbit coupling or phonons, as the bare bands' conductivity masses, averaged over each edge's carriers at 300 K", "program": "The DFT code and BoltzTraP2 26.3.1", "known_error": "In our tests against HSE06 with spin–orbit coupling, r²SCAN's mean masses were 8% off for the electrons of 12 semiconductors and 13% off for the holes of nine, which were mostly too light."}, "notes": ["A carrier's mass is the harmonic mean over directions.", "The distance to the next band is the least at one k-point, among the states within 0.1 eV of the edge.", "Coordinates of k are in the reciprocal axes of the conventional cell.", "The remaining notes are on the crystal's structure and ground state.", "The gap in r²SCAN is typically 20 to 30% too narrow, by our tests."], "caution": "The crystal's structure or ground state is in some doubt; see the notes after the results.", "values": {"electron_mass_mₑ": 0.23, "electron_masses_by_direction_mₑ": {"along b": 0.21, "along a": 0.22, "along c": 0.26}, "electron_density_of_states_mass_mₑ": 0.22, "effective_density_of_conduction_states_at_300_K_per_cm3": 2.6e+18, "conduction_bottom_at": "Γ", "distance_to_the_next_conduction_band_eV": 0.41, "hole_mass_mₑ": 2.4, "hole_masses_by_direction_mₑ": {"along c": 2.1, "along a": 2.4, "along b": 3.0}, "hole_density_of_states_mass_mₑ": 6.2, "effective_density_of_valence_states_at_300_K_per_cm3": 3.9e+20, "valence_top_at": "near k = (0, 0.38, 0.17)", "distance_to_the_next_valence_band_eV": 0.0}, "structure": {"cell": {"a": 12.534, "b": 16.222, "c": 3.813}, "sites": [["Na", "4g", 0.2468, 0.1283, 0], ["In", "2a", 0, 0, 0], ["In", "2d", 0, 0.5, 0.5], ["In", "4g", 0.0361, 0.3012, 0], ["In", "4h", 0.2106, 0.8788, 0.5], ["S", "4g", 0.0776, 0.8425, 0], ["S", "4g", 0.1364, 0.444, 0], ["S", "4h", 0.0854, 0.6407, 0.5], ["S", "4h", 0.1386, 0.0257, 0.5], ["S", "4h", 0.1672, 0.2541, 0.5]], "relaxed_in": "r²SCAN", "starting_structure": "a calculated one from the Materials Project"}, "ground_state": {"method": "r²SCAN", "program": "dft", "energy_above_hull_meV_per_atom": 3, "magnetic_order": "none"}, "notes_on_the_results": {"notes": ["The remaining notes are on the crystal's structure and ground state.", "Learned potentials relaxed some other structures of this formula and put them higher, and DFT didn't calculate them, so one may still be lower."]}, "run_times": {"this_property": ["r²SCAN single point with band energies, 6 runs (36 atoms, 12 k-points): from 17 s (bands at 24 k-points) to 2.4 min (bands at 320 k-points) on 16 vCPUs (AMD EPYC), summing to 7.9 min.", "r²SCAN single point with band energies (36 atoms, 12 k-points, bands at 1 k-point): 28 s on 4 vCPUs (AMD EPYC).", "BoltzTraP2, band interpolation and Boltzmann transport (36 atoms, 19 bands, 539 irreducible k-points): 10 s on 4 vCPUs (Intel Xeon).", "Together these used 2.2 vCPU-hours."]}}